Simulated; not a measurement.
{"formula": "Mg2TeS", "space_group": "P3m1", "property": "Bader charges", "method": {"name": "r²SCAN+rVV10, with Bader's analysis of the density", "program": "our DFT code", "known_error": "In our tests on over 100 crystals, our DFT code's and VASP's mean charges of an element differed by 0.01 e in the median, and by about 0.3 e at most, in perchlorates, where our DFT code's match a calculation with all the electrons."}, "notes": ["A Bader charge is not an oxidation state: in a salt it's usually smaller, and in an alloy it also counts how the atoms share the space.", "Our own script averages the atoms' charges, and gives any maximum of the density on a bond between two like atoms of a non-metal or metalloid to those atoms.", "The values leave out spin–orbit coupling.", "The remaining notes are on the crystal's structure and ground state.", "The gap in r²SCAN+rVV10 is typically 20 to 30% too narrow, by our tests.", "With spin–orbit coupling a gap in r²SCAN+rVV10 is usually too narrow, so it needn't be nearer the real one than the gap without."], "caution": "The crystal's structure or ground state is in some doubt; see the notes after the results.", "structure": {"cell": {"a": 4.275, "c": 6.96}, "sites": [["Mg", "1a", 0, 0, 0], ["Mg", "1b", "1/3", "2/3", 0.4371], ["Te", "1a", 0, 0, 0.5984], ["S", "1b", "1/3", "2/3", 0.0867]], "relaxed_in": "r²SCAN+rVV10", "starting_structure": "a calculated one from the Open Quantum Materials Database"}, "values": {"mean_charges_e": {"Mg": 1.65, "Te": -1.6, "S": -1.69}, "mean_basin_volumes_Å3": {"Mg": 6.9, "Te": 53.4, "S": 42.9}}, "ground_state": {"method": "r²SCAN+rVV10", "program": "our DFT code", "energy_above_hull_meV_per_atom": 91, "magnetic_order": "none"}, "notes_on_the_results": {"notes": ["The remaining notes are on the crystal's structure and ground state.", "Another structure of this formula, one from Alexandria in space group I-42d, lies 35 meV per atom below the crystal."]}, "run_times": {"this_property": ["Our DFT code, r²SCAN+rVV10 single point with Bader charges (4 atoms, 450 k-points): 7 s on 4 vCPUs (AMD EPYC)."]}}